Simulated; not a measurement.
{"formula": "Ac(CN2)F", "space_group": "Cmcm", "property": "refractive index and optical absorption", "method": {"name": "r²SCAN by independent particles, moved to HSE06's gap, without excitons, local fields, phonons or spin–orbit coupling", "program": "dft", "known_error": "In our tests on 54 crystals with direct gaps over 1.2 eV, it missed the refractive index measured below the gap by 3% on average, while Abbe numbers were about a quarter too high, and absorption near the edge was often only half the measured."}, "notes": ["Local fields, which are strong in a molecule or a molecular ion, would lower the index most along its bonds, and can halve the birefringence.", "The onsets rest on HSE06's gap, which is too narrow in such halides, and leave out excitons, which lower a real edge and so take back part of that error. In our tests on five, that gap lay from 1.5 eV under the measured edge of absorption to 0.3 above it.", "Coordinates of k are in the reciprocal axes of the conventional cell.", "The remaining notes are on the crystal's structure and ground state.", "The gap in r²SCAN is typically 20 to 30% too narrow, by our tests."], "values": {"refractive_index_at_long_wavelengths": 1.93, "electronic_permittivity": 3.74, "refractive_index_at_589_nm": 1.97, "refractive_index_at_589_nm_by_polarisation": {"along a": 1.79, "along b": 2.22, "along c": 1.88}, "birefringence_at_long_wavelengths": 0.39, "birefringence_at_589_nm": 0.429, "abbe_number": 36, "onset_of_direct_absorption_at_1_per_μm_eV": 5.26, "onset_above_band_gap_eV": 0.88, "onset_of_direct_absorption_at_10_per_μm_eV": 5.74, "direct_absorption_at_589_nm_per_μm": 0, "efficiency_of_an_ideal_solar_cell_0.5_μm_thick_by_direct_absorption_percent": 0.0}, "structure": {"cell": {"a": 4.057, "b": 8.829, "c": 8.087}, "sites": [["Ac", "4c", 0, 0.2792, 0.25], ["C", "4a", 0, 0, 0], ["N", "8f", 0, 0.13, 0.5523], ["F", "4c", 0, 0.5803, 0.25]], "relaxed_in": "r²SCAN", "starting_structure": "a guess, made by putting other elements into another crystal's structure, and relaxing or resizing it with learned potentials"}, "ground_state": {"method": "r²SCAN", "program": "dft", "energy_above_hull_meV_per_atom": 0, "magnetic_order": "none"}, "notes_on_the_results": {"notes": ["Every transition is moved up by 0.73 eV, which makes the least direct gap 4.39 eV, as in HSE06. That is also its band gap.", "The transition across r²SCAN's least direct gap, at the zone-boundary point k = (0, 1, 0), is weak: its Kane energy 2|p|²/m is 0.20 eV, as a mean over polarisations (0.00 along a, 0.00 along b and 0.61 along c). The first transition at that point whose mean Kane energy is 1 eV or more lies 1.37 eV higher.", "Direct absorption that is under 1 per μm, but can still matter in a thick piece, begins at the least direct gap of 4.39 eV.", "Some polarisation reaches 1 per μm at 4.68 eV, and at 5.63 eV all of them do, a spread of 0.95 eV. By axis, it is first reached at 5.63 eV along a, 5.26 eV along b and 4.68 eV along c.", "Up to 11 eV, the mean ε₂, smoothed by 0.1 eV, has a peak of 5.0 at 7.2 eV."]}, "run_times": {"this_property": ["HSE06 single point with band energies (10 atoms, 75 k-points, bands at 1 k-point): 14 s on 16 vCPUs (AMD EPYC).", "r²SCAN single point with independent-particle optics, 2 runs (10 atoms, 144 k-points): 12 s (1 k-point for the optics, 43 empty bands) and 98 s (56 empty bands, k·p interpolation between the k-points) on 4 vCPUs (AMD EPYC).", "Together these used 11 vCPU-minutes."]}}